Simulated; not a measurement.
{"formula": "O", "space_group": "Fmmm", "property": "electric field gradients and quadrupole couplings", "method": {"name": "r²SCAN+rVV10", "program": "dft", "known_error": "In our tests on 74 crystals, none a known magnet or with a U, 83 quadrupole couplings lay typically 10% from the measured ones, but small ones can be far off, and in four salts with nearly degenerate d orbitals Fe's Mössbauer splittings were mostly 1.6 to 3 times too large."}, "notes": ["The gradients are for atoms at rest. Vzz is the tensor's principal value of largest size. A coupling is the size of eQVzz/h, for the isotope's tabulated quadrupole moment Q (Stone, IAEA, INDC(NDS)-0833, 2021).", "The gradients are those of the magnetic state, whose order, uneven filling of the orbitals or slight distortion can give a site a gradient or an asymmetry that the structure's symmetry forbids. Where it makes a site's atoms differ, the largest is given. An NQR line leaves out the hyperfine field of that order, which would split it.", "The remaining notes are on the crystal's structure and ground state.", "Where the moments lie on non-metals, the gap in r²SCAN+rVV10 can be far narrower than a hybrid functional's.", "r²SCAN+rVV10 can choose the wrong magnetic order, or give one to a crystal that really has none."], "structure": {"cell": {"a": 3.349, "b": 4.435, "c": 7.37}, "sites": [["O", "8i", 0, 0, 0.0818]], "relaxed_in": "r²SCAN+rVV10", "starting_structure": "a calculated one from the Materials Project"}, "values": {"sites": {"O": {"Vzz_1e21_V_per_m2": 14.0, "asymmetry": 0.02, "Vzz_axis": "along c (towards a neighbouring O)", "isotope": "17O", "quadrupole_coupling_size_MHz": 8.69, "highest_NQR_line_MHz": 2.61}}}, "ground_state": {"method": "r²SCAN+rVV10", "program": "dft", "energy_above_hull_meV_per_atom": 0, "magnetic_order": "antiferromagnetic"}, "notes_on_the_results": {"notes": ["By Löwdin's projections, O's p orbital along the axis of Vzz holds 1.17 electrons, and the two across it 1.49 each on average. These counts move charge from anions to cations, so they compare only between sites with like neighbours, and to about 0.03 electron. In our tests such counts followed large changes of a gradient, but not always those of about 10%.", "The remaining notes are on the crystal's structure and ground state.", "The crystal's relaxation began in space group R-3m with 2 atoms in the primitive cell, and didn't keep that symmetry."]}, "run_times": {"this_property": ["r²SCAN+rVV10 single point with electric field gradients (4 atoms, 686 k-points, spin-polarised): 10 s on 4 vCPUs (AMD EPYC).", "r²SCAN+rVV10 single point (4 atoms, 686 k-points, spin-polarised): 12 s on 4 vCPUs (AMD EPYC).", "Together these used 88 vCPU-seconds."]}}